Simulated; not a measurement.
{"formula": "Li5TaO5", "space_group": "C2/m", "property": "point defect", "of": {"defect": "interstitial H"}, "method": {"name": "r²SCAN supercell at one k-point, searched from several starting structures in PBEsol, corrected for its size, and set against HSE06's band edges", "program": "VASP 6.6.1, with our DFT code for the band edges and the permittivity, and pydefect 0.10.1 for the correction", "known_error": "Hydrogen's levels were 0.07 eV from measured ones on average in eight semiconductors, though in wide gaps it came out deep where a shallow state is also seen; formation energies were 0.5 eV off for Schottky and Frenkel pairs, nearly all in halides, and a like calculation of neutral oxygen vacancies was 0.8 eV off."}, "notes": ["Charges from +1 to −1 were calculated, in a supercell of 88 atoms whose images lie 9.7 Å apart. There, at one mean-value k-point, away from Γ, VASP relaxed eleven defect structures with PBEsol, and then, with r²SCAN, the best at each charge that the defect held. A relaxation stops, often at its first step in the second functional, once it is predicted to gain under 4 meV more in the first or 8 meV in the second, and that gain is counted. One that runs out of steps may have up to 50 meV left. The size correction (after Kumagai and Oba) uses a static permittivity of 12 to 33 by axis.", "Only its likeliest places were calculated, so a lower one may have been missed. Only the nearest neighbours are listed, so longer bonds may be left out. In such a compound of Ta, HSE06's gap may be too wide as well as too narrow, and the levels' depths err with it. The edges' error also passes into the formation energies of charged states, and of those with a shallow or localised carrier.", "The remaining notes are on the crystal's structure and ground state.", "In a wide-gap oxide of Ti, V, Nb, Ta, Mo or W, the gap in r²SCAN is typically 0 to 15% below the measured edge of absorption, by our tests."], "caution": "Some of these results are doubtful; see the notes after them.", "structure": {"cell": {"a": 9.709, "b": 3.993, "c": 5.794, "beta": 108.64}, "sites": [["Li", "2a", 0, 0, 0], ["Li", "4i", 0.2856, 0, 0.1535], ["Li", "4i", 0.3081, 0, 0.6393], ["Ta", "2c", 0, 0, 0.5], ["O", "2d", 0, 0.5, 0.5], ["O", "4i", 0.1459, 0, 0.3265], ["O", "4i", 0.1569, 0, 0.8177]], "relaxed_in": "r²SCAN", "starting_structure": "a calculated one from the Materials Project"}, "values": {"host_band_gap_eV": 5.37, "stable_charges": [1, -1], "transition_levels": [{"charges": "+1/-1", "above_valence_band_eV": 3.18, "below_conduction_band_eV": 2.18}], "formation_energy_with_fermi_level_at_valence_band_top_eV": {"+1": -1.9, "-1": 4.46}, "formation_energy_with_fermi_level_in_mid_gap_eV": 0.78, "growth_for_these_energies": {"favours_the_defect": "most", "chemical_potentials_from_elements_at_0_K_eV": {"H": -0.71}, "in_equilibrium_with": ["H₂ gas at 1000 K and 1 bar"]}}, "ground_state": {"method": "r²SCAN", "program": "our DFT code", "energy_above_hull_meV_per_atom": 4, "magnetic_order": "none"}, "notes_on_the_results": {"notes": ["Aligned by the mean electrostatic potential, HSE06's valence-band top lies 0.76 eV below r²SCAN's, and its conduction-band bottom 0.30 eV above r²SCAN's, whose gap is 4.31 eV with the supercell's settings. These values leave out spin–orbit coupling, which narrows the ground state's gap by 0.05 eV. Unless it is said below, a deep level stays put while those edges move, so its depth changes by that edge's shift.", "The level (+1/−1) takes more than one electron at once (negative U), and there the charge 0 lies 1.39 eV higher with its electron self-trapped (and its self-interaction taken out).", "At a charge of +1, it has 1 O at 0.97 Å. At a charge of −1, it has 4 Li at 1.78 to 2.07 Å.", "These further numbers aren't settled. The distortion that traps the electron costs 0.80 eV, so that its light would peak at 3.78 eV.", "With the Fermi level at the valence-band top, the formation energy is 2.67 eV at a charge of 0. By these runs that charge is never stable.", "H₂ is taken as no richer than at 1000 K and 1 bar, and all else is at 0 K. Steam and hydrogen's other gaseous compounds are counted only as solids at 0 K, so in a crystal that hydrogen reduces easily the true formation energy is higher. With the Fermi level less than 1.90 eV above the valence-band top, or less than 0.90 eV below the conduction-band bottom, its energy is below zero, so it would form until it had pushed the Fermi level back.", "The remaining notes are on the crystal's structure and ground state.", "Learned potentials relaxed some other structures of this formula and put them higher, and DFT didn't calculate them, so one may still be lower."]}, "run_times": {"this_property": ["Our DFT code, r²SCAN single point (11 atoms, 100 k-points): 6 s on 4 vCPUs (AMD EPYC).", "Our DFT code, HSE06 single point with band energies (11 atoms, 50 k-points, bands at 5 k-points): 25 s on 16 vCPUs (AMD EPYC).", "Our DFT code, r²SCAN single point with band energies (11 atoms, 240 k-points, bands at 4 k-points): 8 s on 4 vCPUs (AMD EPYC).", "Our DFT code, r²SCAN DFPT Γ-point phonons, permittivity and Born charges with their ground state (11 atoms, 100 k-points, further k-points of its own for the field's response): 19 s on 16 vCPUs (AMD EPYC).", "pydefect, finite-size charge corrections, 15 runs: 2 to 7 s each on 4 vCPUs (AMD EPYC), summing to 47 s.", "Its runs, timed or not, include those on the perfect crystal, and any on an element, but not those behind its hull of competing phases."]}}